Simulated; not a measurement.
{"formula": "ZnSiO3", "space_group": "C2/c", "property": "dielectric response", "method": {"name": "r²SCAN perturbation theory, at 0 K", "program": "dft", "known_error": "In our tests against measurements, in r²SCAN, electronic permittivities of main-group and closed-shell compounds were typically 4% too high (65 crystals), and static ones under 20 were 4% off (85, mostly measured at room temperature)."}, "notes": ["The indices and the reflectance, at normal incidence, hold well below the gap and above the vibrations, and the polarisability is by Clausius and Mossotti's relation. A single permittivity is a mean over directions, and the single index and the reflectance follow from the mean electronic permittivity. The principal indices are listed lowest first, and the birefringence is their spread.", "Tensors have x along a and y in the plane of a and b, and a Born tensor is that of the atom at its site's listed position, with a row for each direction of the field. An element's sites are numbered in the structure's order.", "The listed frequencies are harmonic, at Γ and transverse, with each degenerate set given once. Stability away from Γ wasn't calculated.", "The remaining notes are on the crystal's structure and ground state.", "The measured crystal that matches it was made under high pressure, and may be only metastable at normal pressure.", "The gap in r²SCAN is typically 20 to 30% too narrow, by our tests."], "values": {"static_permittivity": 8.22, "electronic_permittivity": 3.05, "ionic_permittivity": 5.17, "refractive_index": 1.75, "principal_refractive_indices": [1.729, 1.732, 1.779], "birefringence": 0.05, "reflectance_below_the_gap": 0.074, "electronic_polarisability_Å3_per_formula_unit": 5.38, "static_permittivity_tensor": [[8.57, 0, -0.37], [0, 9.94, 0], [-0.37, 0, 6.15]], "electronic_permittivity_tensor": [[2.99, 0, 0.01], [0, 3.0, 0], [0.01, 0, 3.17]], "born_charges_e": [{"site": "Zn1", "mean": 2.31, "tensor": [[2.17, 0, -0.1], [0, 2.37, 0], [-0.13, 0, 2.4]]}, {"site": "Zn2", "mean": 2.08, "tensor": [[1.96, 0, 0.04], [0, 1.97, 0], [0.03, 0, 2.31]]}, {"site": "Si", "mean": 3.35, "tensor": [[3.41, 0.37, 0.08], [-0.05, 3.15, 0.22], [0.1, 0.24, 3.49]]}, {"site": "O1", "mean": -1.8, "tensor": [[-1.57, -0.59, -0.14], [-0.52, -2.05, -0.36], [-0.13, -0.27, -1.77]]}, {"site": "O2", "mean": -1.89, "tensor": [[-2.3, 0.05, -0.26], [0.12, -1.58, 0.02], [-0.28, -0.03, -1.8]]}, {"site": "O3", "mean": -1.86, "tensor": [[-1.6, 0.25, 0.36], [0.25, -1.7, -0.69], [0.36, -0.74, -2.27]]}], "infrared_active_frequencies_cm-1": [105, 129, 141, 160, 195, 209, 232, 282, 290, 315, 338, 355, 420, 430, 471, 482, 487, 539, 555, 627, 776, 837, 895, 974, 999, 1011, 1060], "permittivity_that_each_adds": [0.13, 0.04, 1.04, 0.21, 0.96, 0.53, 0.12, 0.11, 0.19, 0.02, 0.02, 0.05, 0.04, 0.07, 0.15, 0.5, 0.02, 0.04, 0.1, 0.09, 0.01, 0.09, 0.28, 0.04, 0.06, 0.19, 0.07], "other_optical_frequencies_cm-1": [97, 107, 118, 125, 136, 139, 153, 227, 234, 250, 259, 305, 306, 336, 362, 392, 431, 453, 518, 534, 538, 554, 661, 783, 855, 933, 968, 984, 1016, 1067], "highest_polar_longitudinal_frequency_cm-1": 1125}, "measured": ["Measured on ZnSiO3 (amorphous): refractive index 1.65 (at 589 nm)."], "structure": {"cell": {"a": 9.8, "b": 9.205, "c": 5.294, "beta": 111.73}, "sites": [["Zn", "4e", 0, 0.109, 0.25], ["Zn", "4e", 0, 0.7661, 0.25], ["Si", "8f", 0.1976, 0.4154, 0.2334], ["O", "8f", 0.1207, 0.2606, 0.1253], ["O", "8f", 0.1231, 0.0865, 0.644], ["O", "8f", 0.1448, 0.4735, 0.4737]], "relaxed_in": "r²SCAN", "starting_structure": "a measured one from the Crystallography Open Database"}, "ground_state": {"method": "r²SCAN", "program": "dft", "energy_above_hull_meV_per_atom": 28, "magnetic_order": "none"}, "notes_on_the_results": {"notes": ["Of the 5.17 that the ions add to the mean permittivity, 1.04 comes from the vibration at 141 cm⁻¹ (kinetic energy 68% Zn and 23% O), 0.96 from that at 195 cm⁻¹ (47% Zn, 42% O and 11% Si) and 0.53 from that at 209 cm⁻¹ (80% O, 10% Zn and 10% Si). The lowest vibration that adds 0.1 or more is at 105 cm⁻¹ (48% Zn and 44% O), and adds 0.13. The polar vibrations' mean frequency, weighted by what each adds and taken over inverse squares, is 204 cm⁻¹.", "The lowest optical vibration's kinetic energy is 83% Zn and 14% O, and the highest one's 86% O and 13% Si.", "The structure's symmetry forbids piezoelectricity."]}, "run_times": {"this_property": ["r²SCAN DFPT Γ-point phonons, permittivity and Born charges with their ground state (20 atoms, 45 k-points, 96-point k-mesh for the field's response in a reduced basis): 3.5 min on 16 vCPUs (AMD EPYC)."]}}